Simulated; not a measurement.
{"formula": "Cu2Fe3Sn(PO4)6", "space_group": "P1", "property": "relaxed structure and formation energy", "method": {"name": "r²SCAN+U (U = 3 eV on Cu and 2.5 eV on Fe)", "program": "dft", "known_error": "On oxides, oxysalts and halides of mono- and divalent Cu in our tests, each left out of the fit of its elements' energies, it missed measured formation enthalpies by 0.02 eV per atom on average. Its competing phases and elements may have used any of our builds. Put on one zero, their energies agreed within 0.13 meV per atom in nine of ten, but about one magnetic run in fifty ended in another state."}, "notes": ["A learned potential took the relaxation's first steps, and DFT finished it. No distortion of lower symmetry was looked for, except any that an order of spins or orbitals brings, so the crystal may be unstable against one.", "The values with spin–orbit coupling rest on a further run, with no atom moved and the spins started along c. All the others leave it out.", "The hull is built from a list of measured and predicted phases of these elements, in the same method. Most of those were relaxed by a learned potential and then loosely by DFT, which in a few left the potential's cell as it was.", "The energies of the metals with a U, and of O₂, F₂ and Cl₂, each have a shift that is fitted to measured formation enthalpies.", "A label such as Cu1 counts that element's sites, in the structure's order.", "The formation energy is relative to Cu's fitted energy, Fe's fitted energy, grey Sn, black P (measured enthalpies usually start from red P or else from white P, which lies higher) and O₂'s fitted energy.", "In our tests on ten oxides and oxychlorides of divalent Cu, the gap in r²SCAN with a U missed measured ones by 0.4 eV on average, and was from 1.0 too narrow to 0.4 too wide.", "r²SCAN+U can choose the wrong magnetic order, or give one to a crystal that really has none.", "Where Cu is beyond divalent, the gap and the moments can be false: r²SCAN with a U gave both to LaCuO₃, whose films are paramagnetic metals (Wang et al., arXiv:2504.07369, 2025).", "With a U, an order of the d orbitals can distort a crystal far more than it really does."], "caution": "Some of these results are doubtful; see the notes after them.", "structure": {"cell": {"a": 8.238, "b": 8.523, "c": 8.542, "alpha": 92.78, "beta": 118.43, "gamma": 118.05}, "sites": [["Cu", "1a", 0, 0, 0], ["Cu", "1a", 0.0218, 0.5159, 0.5075], ["Fe", "1a", 0.2805, 0.1403, 0.8517], ["Fe", "1a", 0.2982, 0.6577, 0.3624], ["Fe", "1a", 0.7188, 0.8591, 0.1483], ["Sn", "1a", 0.7092, 0.345, 0.6313], ["P", "1a", 0.1985, 0.2581, 0.4635], ["P", "1a", 0.2101, 0.4538, 0.9524], ["P", "1a", 0.4642, 0.0221, 0.2372], ["P", "1a", 0.5321, 0.972, 0.761], ["P", "1a", 0.8015, 0.7471, 0.535], ["P", "1a", 0.8042, 0.5541, 0.0541], ["O", "1a", 0.0091, 0.1055, 0.2664], ["O", "1a", 0.0435, 0.4525, 0.7583], ["O", "1a", 0.1526, 0.2522, 0.9338], ["O", "1a", 0.1878, 0.1988, 0.6241], ["O", "1a", 0.1895, 0.4365, 0.4681], ["O", "1a", 0.2086, 0.5308, 0.1132], ["O", "1a", 0.2964, 0.0587, 0.0867], ["O", "1a", 0.3275, 0.7842, 0.5982], ["O", "1a", 0.3487, 0.8902, 0.3156], ["O", "1a", 0.4134, 0.3067, 0.4831], ["O", "1a", 0.4393, 0.5857, 0.9801], ["O", "1a", 0.4587, 0.0612, 0.8485], ["O", "1a", 0.5412, 0.9394, 0.1489], ["O", "1a", 0.5753, 0.4175, 0.0277], ["O", "1a", 0.5794, 0.686, 0.5013], ["O", "1a", 0.662, 0.1108, 0.6932], ["O", "1a", 0.6726, 0.2165, 0.3964], ["O", "1a", 0.7001, 0.9353, 0.9112], ["O", "1a", 0.7965, 0.4845, 0.8823], ["O", "1a", 0.8265, 0.808, 0.3807], ["O", "1a", 0.8275, 0.5736, 0.5385], ["O", "1a", 0.8607, 0.7555, 0.0762], ["O", "1a", 0.9656, 0.5445, 0.2369], ["O", "1a", 0.9849, 0.8995, 0.7333]], "relaxed_in": "r²SCAN+U (U = 3 eV on Cu and 2.5 eV on Fe)", "before_relaxation": {"source": "a calculated one from the Alexandria database", "space_group": "R3", "cell": {"a": 8.672, "c": 20.909}, "sites": [["Cu", "3a", 0, 0, 0], ["Cu", "3a", 0, 0, 0.4957], ["Fe", "3a", 0, 0, 0.1409], ["Fe", "3a", 0, 0, 0.3511], ["Fe", "3a", 0, 0, 0.6396], ["Sn", "3a", 0, 0, 0.8528], ["P", "9b", 0.004, 0.2957, 0.2457], ["P", "9b", 0.0357, 0.6678, 0.4119], ["O", "9b", 0.0043, 0.7971, 0.8079], ["O", "9b", 0.01, 0.2013, 0.3061], ["O", "9b", 0.015, 0.8356, 0.4194], ["O", "9b", 0.0165, 0.1834, 0.9214], ["O", "9b", 0.1391, 0.4659, 0.8516], ["O", "9b", 0.1406, 0.6706, 0.3533], ["O", "9b", 0.1646, 0.6762, 0.7387], ["O", "9b", 0.1682, 0.4867, 0.2381]]}}, "values": {"formation_energy_eV_per_atom": -2.038, "energy_above_hull_meV_per_atom": 58, "band_gap_eV": 0.91, "gap_is_direct": false, "least_direct_gap_eV": 0.94, "density_g_per_cm3": 3.75, "volume_Å3_per_atom": 12.11, "magnetic_order": "ferrimagnetic", "kind_of_order_is_decided_in_this_method": true, "net_moment_μB_per_formula_unit": 2.0, "formation_energy_with_spin_orbit_eV_per_atom": -2.037, "band_gap_with_spin_orbit_eV": 0.91, "dimensions_of_bonding": 3, "is_polar": true, "nearest_neighbours_Å": {"P–O": 1.5, "Fe–O": 1.89, "Cu–O": 1.94, "Sn–O": 1.98}, "neighbours": {"Cu1 and Cu2": "6 O at 1.94 to 2.44 Å", "Fe1, Fe2 and Fe3": "6 O at 1.89 to 2.13 Å [FeO₆ octahedron, uneven bonds, angles 75 to 108°]", "Sn": "6 O at 1.98 to 2.12 Å [SnO₆ octahedron, angles 75 to 107°]", "P1, P2, P3, P4, P5 and P6": "4 O at 1.50 to 1.59 Å", "O1, O3, O8, O22, O23 and O24": "1 P at 1.53 Å, 1 Fe at 1.98 to 2.09 Å and 1 Cu at 2.16 to 2.36 Å", "O2 and O17": "1 P at 1.56 to 1.57 Å, 1 Sn at 2.05 to 2.07 Å and 1 Cu at 2.18 to 2.44 Å", "O4, O6, O9, O11, O12, O13, O15 and O20": "1 P at 1.50 to 1.56 Å and 1 Fe at 1.89 to 2.07 Å (P–O–Fe 137 to 163°)", "O5, O7 and O18": "1 P at 1.55 to 1.56 Å, 1 Cu at 1.94 to 1.97 Å and 1 Fe at 2.11 to 2.13 Å", "O10, O16 and O19": "1 P at 1.52 to 1.54 Å and 1 Sn at 1.98 to 2.00 Å (P–O–Sn 140 to 166°)", "O14": "1 P at 1.57 Å and 1 Fe at 2.13 Å (P–O–Fe 139°)", "O21": "1 P at 1.59 Å, 1 Cu at 2.00 Å and 1 Sn at 2.12 Å"}, "shortest_distances_of_other_pairs_Å": {"Cu–Fe": 2.9, "Cu–Sn": 3.01}, "lowest_mixture_of_other_formulas": [{"formula": "Cu3Fe4(PO4)6", "space_group": "P-1", "share_of_atoms": 0.685, "formation_energy_eV_per_atom": -2.05, "structure_is_from": "OQMD"}, {"formula": "SnP2O7", "space_group": "P-1", "share_of_atoms": 0.232, "formation_energy_eV_per_atom": -2.341, "structure_is_from": "the Materials Project"}, {"formula": "FePO4", "space_group": "P-1", "share_of_atoms": 0.056, "formation_energy_eV_per_atom": -2.197, "structure_is_from": "the Materials Project"}, {"formula": "SnO2", "space_group": "P4_2/mnm", "share_of_atoms": 0.014, "formation_energy_eV_per_atom": -1.968, "structure_is_from": "the Materials Project"}, {"formula": "O2", "share_of_atoms": 0.014}], "energy_above_that_mixture_meV_per_atom": 58}, "notes_on_the_results": {"notes": ["The crystal's relaxation moved far from the starting structure.", "The crystal's relaxation began in space group R3 with 36 atoms in the primitive cell, and didn't keep that symmetry.", "Through its 6 O, Cu1 shares faces with 2 Fe, and corners with 6 P. Through its 6 O, Cu2 shares faces with 1 Fe and 1 Sn, and corners with 6 P. Through its 6 O, each Fe shares a face with 1 Cu, and corners with 6 P. Through its 6 O, Sn shares a face with 1 Cu, and corners with 6 P. Through its 4 O, each P shares corners with 2 Cu, 3 Fe and 1 Sn.", "The FePO₄ in the mixture lies 17 meV per atom below a measured form, which is in space group P3_121 (COD 1518115).", "No other structure of this formula was found to lie lower.", "Occupations of the d shells' natural orbitals, out of 1 for each spin, with U = 3 eV on Cu and 2.5 eV on Fe: Cu2, majority 1.00 × 3, 0.99 × 2 and minority 1.00 × 3, 0.99, 0.25; Cu1, majority 1.00 × 3, 0.99 × 2 and minority 1.00 × 3, 0.99, 0.24; Fe2, majority 1.00, 0.99 × 4 and minority 0.22, 0.21, 0.11, 0.10, 0.07; Fe3, majority 1.00, 0.99 × 4 and minority 0.22, 0.21, 0.10 × 2, 0.08. Other sites are left out.", "The electrons with a U may settle in several states, and this is the lowest that a search found in this cell. The orbitals with a U have less symmetry than the starting structure, and the atoms were free to follow.", "The band gap runs from the top of the valence bands at the zone-boundary point k = (0.5, 0, −0.5) in the minority spin to the bottom of the conduction bands at the zone-boundary point k = (0.5, 0, −0.5) in the other. The least direct gap within one spin lies at a point near k = (−0.36, 0.08, 0.27). Here k is in the reciprocal axes of the conventional cell."]}, "run_times": {"relaxation_and_ground_state": ["The learned potential PET-OMat, first guess at the structure, which DFT may not use (36 atoms): 17 s on 4 vCPUs (AMD EPYC).", "r²SCAN+U single point (36 atoms, 3×3×3 k-mesh, spin-polarised): 47 s on 16 vCPUs (AMD EPYC).", "r²SCAN+U search for the lowest filling of the orbitals, 3 runs (36 atoms, spin-polarised, light settings): from 65 s (8 k-points) to 22 min (9 k-points) on 4 vCPUs (AMD EPYC), summing to 28 min.", "r²SCAN+U single point, 79 runs: from 22 s (36 atoms, 3×3×3 k-mesh, spin-polarised, light settings) to 6.5 min (72 atoms, 108 k-points, spin-polarised) on 16 vCPUs (AMD EPYC), summing to 81 min.", "r²SCAN+U relaxation, 9 runs (spin-polarised): from 2.2 min (36 atoms, 48 k-points, 9 steps) to 8.5 min (36 atoms, 5×5×5 k-mesh, 15 steps) on 16 vCPUs (AMD EPYC), summing to 52 min.", "r²SCAN+U single point with band energies, 3 runs (36 atoms, spin-polarised): from 41 s (3×3×3 k-mesh, bands at 21 k-points) to 5.9 min (6×6×6 k-mesh, bands at 229 k-points) on 16 vCPUs (AMD EPYC), summing to 10 min.", "r²SCAN+U+SOC single point with band energies (36 atoms, 3×3×3 k-mesh, bands at 21 k-points): 2.1 min on 16 vCPUs (AMD EPYC).", "Together these used 41 vCPU-hours."]}}